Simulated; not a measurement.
{"formula": "Li3AsSe4", "space_group": "Pmn2_1", "property": "spin–orbit splittings at the band edges", "method": {"name": "r²SCAN with spin–orbit coupling", "program": "dft", "known_error": "In our tests on 11 semiconductors with no atom heavier than tellurium, r²SCAN's split-off energies were typically 5% under the measured ones (in Carrier and Wei, arXiv:cond-mat/0403409), while its gaps are usually too narrow, and its spin splittings have had only one test against measurement (Sakano et al., arXiv:1205.3005)."}, "notes": ["The bands, and so the gap, were made self-consistent with spin–orbit coupling, with no atom moved.", "Coordinates of k are in the reciprocal axes of the conventional cell.", "The remaining notes are on the crystal's structure and ground state.", "The gap in r²SCAN is typically 20 to 30% too narrow, by our tests."], "structure": {"cell": {"a": 8.272, "b": 7.016, "c": 6.637}, "sites": [["Li", "2a", 0, 0.1472, 0], ["Li", "4b", 0.2421, 0.3153, 0.4859], ["As", "2a", 0, 0.8196, 0.4875], ["Se", "2a", 0, 0.1306, 0.6078], ["Se", "2a", 0, 0.8072, 0.1361], ["Se", "4b", 0.2307, 0.6634, 0.6027]], "relaxed_in": "r²SCAN", "starting_structure": "a calculated one from the Alexandria database"}, "values": {"r²SCAN_gap_without_the_coupling_eV": 1.69, "r²SCAN_gap_with_the_coupling_eV": 1.67, "valence_top_at": "near k = (0.04, 0.5, 0)", "conduction_bottom_at": "near k = (0, 0, 0.38)", "valence_spin_splitting_meV": 12, "valence_spin_splitting_coefficient_α_eV_Å": 0.2, "conduction_spin_splitting_meV": 0}, "ground_state": {"method": "r²SCAN", "program": "dft", "energy_above_hull_meV_per_atom": 15, "magnetic_order": "none"}, "notes_on_the_results": {"notes": ["Without the coupling, neither edge is a threefold level that lies clear of the other bands, so no split-off energy is given.", "Spins at the valence edge: the band's two branches lie 12 meV apart. The edge lies 0.032 Å⁻¹ from the zone-boundary point k = (0, 0.5, 0), where time reversal makes them meet, and 2.4 meV higher than the band there. Near that point they part by 2αk, with a linear coefficient α of 0.20 eV Å along [1 0 0] and next to nothing across it. The spins keep mostly to one axis, along [0 1 0]. Their component along it makes up 96% of their squared length, with each direction of k weighted by its splitting squared. Rashba's pattern makes up 69% of the spins' squared length, with the same weights.", "Spins at the conduction edge: the band's two branches lie within 1 meV of each other. The edge lies 0.118 Å⁻¹ from the zone-boundary point k = (0, 0, 0.5), where time reversal makes them meet, and 86 meV lower than the band there. That is more than the splitting, so the edge has been moved by something else, and no linear coefficient describes it."]}, "run_times": {"this_property": ["r²SCAN+SOC single point with band energies (16 atoms, 36 k-points, with a search for the band edges over many further k-points): 1.7 min on 16 vCPUs (Intel Xeon)."]}}